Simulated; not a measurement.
{"formula": "Zn2Sn3O8", "space_group": "C2/m", "property": "orbital make-up of the electronic states", "method": {"name": "r²SCAN, with Löwdin's projections of the states", "program": "our DFT code", "known_error": "In our tests on 61 crystals, our DFT code and VASP agreed within 0.05 eV on a centre and 1 point on a share nine times in ten, but another choice of orbitals often changes a share by 10 to 60% of itself, and typically moves a centre by 0.1 eV, or by 0.3 for an early metal's d and 0.7 for a metal's p."}, "notes": ["Our DFT code projects the states on free atoms' orbitals, made orthogonal by Löwdin's method, and our own script averages over energy, so counts and shares are approximate.", "A shell's centre is the mean energy of the middle 80% of its filled states, over all its element's atoms, and its marks are the means around their 10% and 90% points. Its count includes its share of the bonds, so a formally empty shell has one too.", "What a shell has below the lowest energy that is counted, as in the 2s bands of N, O and F, is left out, so its count can be short.", "In our tests against measurement (in arXiv:1505.05245 and arXiv:2007.11150), r²SCAN put the d states of Zn and Cd 1.6 to 3.2 eV too high.", "Energies are from the valence-band top, and states are counted down to −12 eV, or −17 for Zn 3d and Sn 5s. A shell may have gaps between its marks, so its centre is a mean and needn't be a level. Weight in a distant band can pull a mark far out, and the centre too.", "The shares of the highest filled and the lowest empty state are means over any states that are degenerate with them. Those within 0.3 eV can differ, since a flatter band nearby can outweigh that state.", "These states are calculated without spin–orbit coupling, which would split Sn 5p.", "The remaining notes are on the crystal's structure and ground state.", "The gap of an oxide of Zn, Cd, In or tetravalent Sn in r²SCAN is often half the real one."], "caution": "Some of these results are doubtful; see the notes after them.", "values": {"filled_shells": {"Zn 3d": {"electrons_per_atom": 10.0, "centre_eV": -4.2, "lower_mark_eV": -5.1, "upper_mark_eV": -2.3}, "Sn 5s": {"electrons_per_atom": 0.7, "centre_eV": -6.4, "lower_mark_eV": -7.0, "upper_mark_eV": -4.2}, "Sn 5p": {"electrons_per_atom": 0.9, "centre_eV": -3.8, "lower_mark_eV": -5.3, "upper_mark_eV": -2.0}, "O 2p": {"electrons_per_atom": 5.1, "centre_eV": -2.46, "lower_mark_eV": -5.6, "upper_mark_eV": -0.6}}, "shares_within_0.3_eV_of_the_valence_band_top_percent": {"O 2p": 87, "Zn 3d": 11, "the rest": 2}, "shares_within_0.3_eV_of_the_conduction_band_bottom_percent": {"Sn 5s": 33, "O 2p": 13, "Sn 5p": 1, "the rest": 53}, "shares_of_the_highest_filled_state_percent": {"O 2p": 84, "Zn 3d": 15, "the rest": 1}, "shares_of_the_lowest_empty_state_percent": {"Sn 5s": 35, "O 2p": 9, "the rest": 56}}, "structure": {"cell": {"a": 9.862, "b": 6.132, "c": 5.394, "beta": 99.88}, "sites": [["Zn", "4i", 0.3022, 0, 0.9284], ["Sn", "2a", 0, 0, 0], ["Sn", "4h", 0, 0.2563, 0.5], ["O", "4i", 0.1047, 0, 0.3614], ["O", "4i", 0.393, 0, 0.6316], ["O", "8j", 0.124, 0.2289, 0.8607]], "relaxed_in": "r²SCAN", "starting_structure": "a calculated one from the Alexandria database"}, "ground_state": {"method": "r²SCAN", "program": "our DFT code", "energy_above_hull_meV_per_atom": 107, "magnetic_order": "none"}, "notes_on_the_results": {"notes": ["The rest of the states lies in shells that aren't named, such as most elements' outer s, or in no orbital, as between the atoms. At the conduction-band bottom it is so large that the named shells are a poor description. Most metals' empty p shells aren't projected on, so their neighbours' counts and shares take in part of that weight.", "The remaining notes are on the crystal's structure and ground state.", "Another structure of this formula, one from the Materials Project in space group P6_3mc, lies 23 meV per atom below the crystal."]}, "run_times": {"this_property": ["Our DFT code, r²SCAN single point with density of states (13 atoms, 5×5×5 k-mesh, 11×11×11 k-mesh for the density of states): 25 s on 16 vCPUs (AMD EPYC)."]}}